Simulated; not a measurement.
{"subject": "Diffusion of Zn along the Σ3 (112)[1-10] symmetric tilt boundary of Cu (fcc)", "series": ["Solutes and the host's own atoms diffusing along the Σ3 (112)[1-10] symmetric tilt boundary of Cu (fcc), in which the moving element changes", "Diffusion of Zn along grain boundaries of Cu (fcc), in which the boundary changes", "Diffusion of Zn along the Σ3 (112)[1-10] symmetric tilt boundary of metals, in which the host changes"], "method": "Plane-wave PAW r²SCAN, at a cutoff of 450 eV, with no spin–orbit coupling, zero-point energy, tunnelling or entropy. The periodic cell has 232 sites and one defect, 8.0 Å from its images. Its size is fixed, as are the atoms at its second boundary, 21.3 Å away. The perfect crystal's cell has 108 sites, and meshes that are about as dense. A learned potential proposed the defect's forms and the hops between them, some of several atoms at once, within about 4.5 Å of the boundary. An optimiser of ours then relaxed on r²SCAN's forces the forms that might be lowest, and the forms and saddles of the lowest routes, aiming at 0.03 eV/Å, on 6 k-points and with a Gaussian smearing of 0.25 eV. Those runs had no spin. It passed by those of the host's hops that the potential, corrected by the case's DFT results, put about 0.3 eV or more under their route's top. Hops in which atoms pass from site to site in a ring round the cell were left out. Each relaxed hop was traced from end to end, in steps that move no atom by more than about 1 Å, so a short one may have no points but its ends and its top. No frequencies were calculated. Each energy is a single point on 21 k-points, with a search for lower electronic states, extrapolated from a smearing of 0.15 eV. There the program solves a few k-points and interpolates to the rest, and the search's trials take a coarser mesh. The other methods are such single points on r²SCAN's deciding structures, on 21 k-points, scaled to their own volume of Cu: PBEsol (360 eV, lengths × 0.9964) and RPBE (360 eV, lengths × 1.0269). Lengths, charges and moments are r²SCAN's. A route is a chain of hops that carries Zn on without end, at least partly along the named direction, and its migration barrier is its highest point over that defect's lowest form. A guest and its vacancy or extra atom travel together, within about half the cell's width, so routes on which they part are left out. Each activation energy counts from the lowest state in its own cell, so where the boundary binds the mover it can have a higher one than the crystal and still carry more. An activation energy adds the cost of forming that defect from the lowest state of Zn in the same cell, with the host's atoms taken from or given to the perfect crystal.", "known_errors": "In random cases without a gap, a second search, twice as hard and on another potential, changed the easiest direction's value by 0.03 eV on average (2% of the mean value), and by over 0.1 eV in 4 of 32, and the other direction's by 0.02 eV on average (1% of the mean value), and by over 0.1 eV in 3 of 32. In tests, mostly of metals' grain boundaries, a new search in a cell of about twice the area changed the easiest direction's value by 0.15 eV on average (8% of the mean value), and by over 0.1 eV in 7 of 12, and the other direction's by 0.13 eV on average (6% of the mean value), and by over 0.1 eV in 3 of 11. One ordered boundary or interface at 0 K isn't a real one, which is more disordered and has many routes.", "lab_check": "This sort missed its lab check, of activation energies in metals. Differences between guests in one metal were off by 0.41 eV, or 148% of their measured size. Differences between metals' self-diffusion were off by 0.50 eV, or 54% of their measured size. Most guests' measurements are of the triple product, which includes segregation, and were compared with the route's top over the guest in the perfect crystal. The median of three of our higher-energy boundaries stood for a polycrystal. Each was taken in its easiest direction, though a real polycrystal needs the harder ones too.", "clean_boundary": {"method": "r²SCAN", "crystal": "fcc", "sigma": 3, "disorientation_deg": 60.0, "energy_J_m2": 0.657, "excess_volume_A": 0.1, "work_of_separation_J_m2": 2.94, "roomiest_hole_radius_A": 1.91, "roomiest_hole_radius_in_the_bulk_A": 1.79, "repeat_in_coincidence_cells": 1, "found_by": "A search of 1,000 trials on interatomic potentials, ranked by the learned PET-MAD, varied the grains' slide, the boundary's number of atoms and its repeat, at the crystal's composition. r²SCAN relaxed the lowest candidates, and this is the lowest of those that ended soundly, or the simplest that ties with it."}, "doubts": ["Some of these results are doubtful; see the notes after them."], "in_the_perfect_crystal": [{"defect": "Zn on a site", "searched": {"PET-MAD": {"starts": 5, "forms": 1}, "r²SCAN": {"forms": 1}}, "forms": [{"form": "A", "Zn": {"neighbours_A": {"Cu": [2.54, 2.54, 2.54, 2.54, 2.54, 2.54, 2.54, 2.54, 2.54, 2.55, 2.55, 2.55]}, "next_atom_beyond_those_A": 3.58, "Voronoi_volume_A3": 11.6, "from_the_nearest_Cu_site_A": 0.0, "Bader_charge_e": 0.24}, "over_the_lowest_form_eV": {"r²SCAN": 0.0}}], "lowest_form_over_the_lowest_state_of_Zn_here_eV": {"r²SCAN": 0.0, "PBEsol": 0.0, "RPBE": 0.0}}, {"defect": "Zn in place of Cu, with one Cu vacancy", "searched": {"PET-MAD": {"starts": 20, "forms": 8, "paths": 21}, "r²SCAN": {"forms": 8, "paths": 2, "further_tops_looked_at": 9}}, "forms": [{"form": "A", "Zn": {"neighbours_A": {"Cu": [2.5, 2.51, 2.51, 2.51, 2.53, 2.53, 2.56, 2.56, 2.57, 2.57, 2.6]}, "next_atom_beyond_those_A": 3.5, "Voronoi_volume_A3": 12.6, "from_the_nearest_Cu_site_A": 0.07, "Bader_charge_e": 0.24}, "emptiest_Cu_site_before_it_was_emptied": {"neighbours_A": {"Cu": [2.53, 2.53, 2.53, 2.53, 2.53, 2.53, 2.53, 2.53, 2.53, 2.53, 2.53, 2.53]}, "next_atom_beyond_those_A": 3.58, "Voronoi_volume_A3": 11.4}, "nearest_atom_to_that_site_now_A": 2.46, "Zn_to_that_A": 2.46, "over_the_lowest_form_eV": {"r²SCAN": 0.0}}, {"form": "B", "Zn": {"neighbours_A": {"Cu": [2.54, 2.54, 2.54, 2.54, 2.54, 2.54, 2.55, 2.55, 2.55, 2.55, 2.55, 2.55]}, "next_atom_beyond_those_A": 3.58, "Voronoi_volume_A3": 11.7, "from_the_nearest_Cu_site_A": 0.0, "Bader_charge_e": 0.25}, "emptiest_Cu_site_before_it_was_emptied": {"neighbours_A": {"Cu": [2.53, 2.53, 2.53, 2.53, 2.53, 2.53, 2.53, 2.53, 2.53, 2.53, 2.53, 2.53]}, "next_atom_beyond_those_A": 3.58, "Voronoi_volume_A3": 11.4}, "nearest_atom_to_that_site_now_A": 2.49, "Zn_to_that_A": 7.58, "over_the_lowest_form_eV": {"r²SCAN": 0.06}}, {"form": "C", "Zn": {"neighbours_A": {"Cu": [2.53, 2.54, 2.54, 2.54, 2.54, 2.54, 2.55, 2.55, 2.55, 2.55, 2.55, 2.55]}, "next_atom_beyond_those_A": 3.57, "Voronoi_volume_A3": 11.7, "from_the_nearest_Cu_site_A": 0.01, "Bader_charge_e": 0.24}, "emptiest_Cu_site_before_it_was_emptied": {"neighbours_A": {"Cu": [2.53, 2.53, 2.53, 2.53, 2.53, 2.53, 2.53, 2.53, 2.53, 2.53, 2.53, 2.53]}, "next_atom_beyond_those_A": 3.58, "Voronoi_volume_A3": 11.4}, "nearest_atom_to_that_site_now_A": 2.49, "Zn_to_that_A": 4.37, "over_the_lowest_form_eV": {"r²SCAN": 0.07}}], "lowest_form_over_the_lowest_state_of_Zn_here_eV": {"r²SCAN": 1.09, "PBEsol": 1.18, "RPBE": 0.94}, "main_hops": [{"hop": 1, "between_forms": ["A", "A"], "atoms_that_move_A": [["Zn", 2.39]], "Zn_at_the_top": {"neighbours_A": {"Cu": [2.34, 2.35, 2.35, 2.35, 2.73, 2.73, 2.74, 2.74]}, "next_atom_beyond_those_A": 3.32, "Voronoi_volume_A3": 14.5, "Bader_charge_e": 0.32}, "top_over_its_two_ends_eV": {"r²SCAN": [0.59, 0.59]}, "top_over_the_lowest_form_eV": {"r²SCAN": 0.59}}, {"hop": 2, "between_forms": ["A", "C"], "atoms_that_move_A": [["Cu", 2.46]], "Cu_at_the_top": {"neighbours_A": {"Cu": [2.33, 2.34, 2.34, 2.34, 2.72, 2.72, 2.72, 2.72]}, "next_atom_beyond_those_A": 3.27, "Voronoi_volume_A3": 14.4, "Bader_charge_e": 0.08}, "top_over_its_two_ends_eV": {"r²SCAN": [0.81, 0.74]}, "top_over_the_lowest_form_eV": {"r²SCAN": 0.81}}], "lowest_route_in_any_direction": {"hops_in_a_repeat": 7, "repeat_A": 2.53, "highest_hop": 2, "migration_barrier_eV": {"r²SCAN": 0.81, "PBEsol": 0.82, "RPBE": 0.7}}}, {"defect": "Zn as an interstitial, or on a site beside an interstitial Cu atom", "not_calculated": "The learned potential put this defect's forms, and any routes that it found, over 1 eV above another's."}], "at_the_boundary": [{"defect": "Zn on a site", "searched": {"PET-MAD": {"starts": 28, "forms": 12}, "r²SCAN": {"forms": 9}}, "forms": [{"form": "A", "Zn": {"height_A": 1.54, "neighbours_A": {"Cu": [2.53, 2.53, 2.54, 2.54, 2.56, 2.56, 2.59, 2.59, 2.66, 2.66, 2.69, 2.81, 2.81]}, "next_atom_beyond_those_A": 3.6, "Voronoi_volume_A3": 12.3, "from_the_nearest_Cu_site_A": 0.01, "Bader_charge_e": 0.26}, "over_the_lowest_form_eV": {"r²SCAN": 0.0}}, {"form": "B", "Zn": {"height_A": 0.88, "neighbours_A": {"Cu": [2.46, 2.47, 2.47, 2.51, 2.52, 2.54, 2.54, 2.57, 2.75, 2.75, 2.82, 2.82]}, "next_atom_beyond_those_A": 3.18, "Voronoi_volume_A3": 12.3, "from_the_nearest_Cu_site_A": 0.01, "Bader_charge_e": 0.27}, "over_the_lowest_form_eV": {"r²SCAN": 0.01}}, {"form": "C", "Zn": {"height_A": 3.23, "neighbours_A": {"Cu": [2.47, 2.47, 2.49, 2.54, 2.54, 2.55, 2.55, 2.68, 2.68, 2.74, 2.74, 2.83, 2.9]}, "next_atom_beyond_those_A": 3.53, "Voronoi_volume_A3": 12.3, "from_the_nearest_Cu_site_A": 0.03, "Bader_charge_e": 0.27}, "over_the_lowest_form_eV": {"r²SCAN": 0.03}}], "lowest_form_over_the_lowest_state_of_Zn_here_eV": {"r²SCAN": 0.0, "PBEsol": 0.0, "RPBE": 0.0}}, {"defect": "Zn in place of Cu, with one Cu vacancy", "searched": {"PET-MAD": {"starts": 272, "forms": 252, "paths": 444}, "r²SCAN": {"forms": 38, "paths": 17, "further_tops_looked_at": 7}}, "forms": [{"form": "A", "Zn": {"height_A": 3.2, "neighbours_A": {"Cu": [2.44, 2.47, 2.55, 2.58, 2.59, 2.65, 2.67, 2.7, 2.71, 2.71, 2.72, 2.74]}, "next_atom_beyond_those_A": 3.54, "Voronoi_volume_A3": 13.2, "from_the_nearest_Cu_site_A": 0.14, "Bader_charge_e": 0.27}, "emptiest_Cu_site_before_it_was_emptied": {"height_A": 2.96, "neighbours_A": {"Cu": [2.42, 2.42, 2.43, 2.43, 2.46, 2.46, 2.48, 2.5, 2.5, 2.53, 2.53]}, "next_atom_beyond_those_A": 3.19, "Voronoi_volume_A3": 11.0}, "nearest_atom_to_that_site_now_A": 2.3, "Zn_to_that_A": 2.32, "over_the_lowest_form_eV": {"r²SCAN": 0.0}}, {"form": "B", "Zn": {"height_A": 1.0, "neighbours_A": {"Cu": [2.44, 2.47, 2.54, 2.54, 2.55, 2.59, 2.61, 2.67, 2.68, 2.83, 2.9, 2.95]}, "next_atom_beyond_those_A": 3.49, "Voronoi_volume_A3": 13.3, "from_the_nearest_Cu_site_A": 0.26, "Bader_charge_e": 0.27}, "emptiest_Cu_site_before_it_was_emptied": {"height_A": 0.92, "neighbours_A": {"Cu": [2.42, 2.42, 2.45, 2.45, 2.45, 2.45, 2.49, 2.49, 2.52, 2.53, 2.53, 2.93]}, "next_atom_beyond_those_A": 3.57, "Voronoi_volume_A3": 11.0}, "nearest_atom_to_that_site_now_A": 2.24, "Zn_to_that_A": 2.24, "over_the_lowest_form_eV": {"r²SCAN": 0.02}}, {"form": "C", "Zn": {"height_A": 1.5, "neighbours_A": {"Cu": [2.52, 2.53, 2.54, 2.54, 2.56, 2.56, 2.59, 2.6, 2.67, 2.67, 2.72, 2.8, 2.8]}, "next_atom_beyond_those_A": 3.56, "Voronoi_volume_A3": 12.3, "from_the_nearest_Cu_site_A": 0.1, "Bader_charge_e": 0.26}, "emptiest_Cu_site_before_it_was_emptied": {"height_A": 0.92, "neighbours_A": {"Cu": [2.42, 2.42, 2.45, 2.45, 2.45, 2.45, 2.49, 2.49, 2.52, 2.53, 2.53, 2.93]}, "next_atom_beyond_those_A": 3.57, "Voronoi_volume_A3": 11.0}, "nearest_atom_to_that_site_now_A": 2.25, "Zn_to_that_A": 4.38, "over_the_lowest_form_eV": {"r²SCAN": 0.07}}, {"form": "D", "Zn": {"height_A": 0.15, "neighbours_A": {"Cu": [2.41, 2.46, 2.46, 2.51, 2.52, 2.56, 2.58, 2.59, 2.59, 2.64]}, "next_atom_beyond_those_A": 3.31, "Voronoi_volume_A3": 13.1, "from_the_nearest_Cu_site_A": 0.11, "Bader_charge_e": 0.26}, "emptiest_Cu_site_before_it_was_emptied": {"height_A": 0.14, "neighbours_A": {"Cu": [2.41, 2.44, 2.49, 2.49, 2.53, 2.53, 2.54, 2.54, 2.55, 2.55, 2.56]}, "next_atom_beyond_those_A": 3.46, "Voronoi_volume_A3": 11.7}, "nearest_atom_to_that_site_now_A": 2.26, "Zn_to_that_A": 2.42, "over_the_lowest_form_eV": {"r²SCAN": 0.14}}, {"form": "E", "Zn": {"height_A": 0.88, "neighbours_A": {"Cu": [2.45, 2.45, 2.45, 2.53, 2.53, 2.56, 2.56, 2.78, 2.78, 2.8, 2.8, 3.02]}, "next_atom_beyond_those_A": 3.51, "Voronoi_volume_A3": 13.0, "from_the_nearest_Cu_site_A": 0.13, "Bader_charge_e": 0.26}, "emptiest_Cu_site_before_it_was_emptied": {"height_A": 1.11, "neighbours_A": {"Cu": [2.45, 2.45, 2.47, 2.47, 2.48, 2.51, 2.51, 2.53, 2.53, 2.56, 2.56]}, "next_atom_beyond_those_A": 3.45, "Voronoi_volume_A3": 11.6}, "nearest_atom_to_that_site_now_A": 2.34, "Zn_to_that_A": 2.49, "over_the_lowest_form_eV": {"r²SCAN": 0.17}}, {"form": "F", "Zn": {"height_A": 0.08, "neighbours_A": {"Cu": [2.48, 2.49, 2.49, 2.52, 2.52, 2.55, 2.55, 2.6, 2.61, 2.74]}, "next_atom_beyond_those_A": 3.36, "Voronoi_volume_A3": 13.7, "from_the_nearest_Cu_site_A": 0.16, "Bader_charge_e": 0.27}, "emptiest_Cu_site_before_it_was_emptied": {"height_A": 0.87, "neighbours_A": {"Cu": [2.44, 2.45, 2.45, 2.5, 2.5, 2.53, 2.53, 2.56, 2.71, 2.71, 2.79, 2.79]}, "next_atom_beyond_those_A": 3.19, "Voronoi_volume_A3": 12.0}, "nearest_atom_to_that_site_now_A": 2.28, "Zn_to_that_A": 2.28, "over_the_lowest_form_eV": {"r²SCAN": 0.2}}, {"form": "G", "Zn": {"height_A": 1.06, "neighbours_A": {"Cu": [2.45, 2.45, 2.5, 2.5, 2.52, 2.52, 2.53, 2.53, 2.58, 2.59]}, "next_atom_beyond_those_A": 3.46, "Voronoi_volume_A3": 13.0, "from_the_nearest_Cu_site_A": 0.17, "Bader_charge_e": 0.24}, "emptiest_Cu_site_before_it_was_emptied": {"height_A": 0.87, "neighbours_A": {"Cu": [2.44, 2.45, 2.45, 2.5, 2.5, 2.53, 2.53, 2.56, 2.71, 2.71, 2.79, 2.79]}, "next_atom_beyond_those_A": 3.19, "Voronoi_volume_A3": 12.0}, "nearest_atom_to_that_site_now_A": 2.35, "Zn_to_that_A": 2.42, "over_the_lowest_form_eV": {"r²SCAN": 0.26}}, {"form": "H", "Zn": {"height_A": 0.15, "neighbours_A": {"Cu": [2.41, 2.47, 2.51, 2.53, 2.54, 2.55, 2.55, 2.55, 2.55, 2.56, 2.58]}, "next_atom_beyond_those_A": 3.45, "Voronoi_volume_A3": 11.9, "from_the_nearest_Cu_site_A": 0.04, "Bader_charge_e": 0.23}, "emptiest_Cu_site_before_it_was_emptied": {"height_A": 2.53, "neighbours_A": {"Cu": [2.41, 2.46, 2.48, 2.5, 2.5, 2.53, 2.53, 2.53, 2.53, 2.58, 2.58]}, "next_atom_beyond_those_A": 3.49, "Voronoi_volume_A3": 11.7}, "nearest_atom_to_that_site_now_A": 2.23, "Zn_to_that_A": 3.48, "over_the_lowest_form_eV": {"r²SCAN": 0.27}}, {"form": "I", "Zn": {"height_A": 0.14, "neighbours_A": {"Cu": [2.43, 2.46, 2.49, 2.54, 2.55, 2.55, 2.56, 2.56, 2.57, 2.58, 2.59]}, "next_atom_beyond_those_A": 3.45, "Voronoi_volume_A3": 12.0, "from_the_nearest_Cu_site_A": 0.03, "Bader_charge_e": 0.24}, "emptiest_Cu_site_before_it_was_emptied": {"height_A": 0.87, "neighbours_A": {"Cu": [2.44, 2.45, 2.45, 2.5, 2.5, 2.53, 2.53, 2.56, 2.71, 2.71, 2.79, 2.79]}, "next_atom_beyond_those_A": 3.19, "Voronoi_volume_A3": 12.0}, "nearest_atom_to_that_site_now_A": 2.34, "Zn_to_that_A": 3.53, "over_the_lowest_form_eV": {"r²SCAN": 0.3}}], "lowest_form_over_the_lowest_state_of_Zn_here_eV": {"r²SCAN": 0.76, "PBEsol": 0.83, "RPBE": 0.65}, "main_hops": [{"hop": 1, "between_forms": ["D", "D"], "atoms_that_move_A": [["Zn", 2.31]], "Zn_at_the_top": {"height_A": 0.31, "neighbours_A": {"Cu": [2.37, 2.38, 2.42, 2.5, 2.52, 2.64, 2.66, 2.67, 2.69]}, "next_atom_beyond_those_A": 3.33, "Voronoi_volume_A3": 14.1, "Bader_charge_e": 0.29}, "top_over_its_two_ends_eV": {"r²SCAN": [0.13, 0.13]}, "top_over_the_lowest_form_eV": {"r²SCAN": 0.27}}, {"hop": 2, "between_forms": ["one that isn't listed", "H"], "atoms_that_move_A": [["Cu", 2.42]], "Cu_at_the_top": {"height_A": 2.39, "neighbours_A": {"Cu": [2.38, 2.4, 2.41, 2.51, 2.54, 2.65, 2.78, 2.83], "Zn": [2.43]}, "next_atom_beyond_those_A": 3.08, "Voronoi_volume_A3": 13.7, "Bader_charge_e": 0.03}, "top_over_the_lowest_form_eV": {"r²SCAN": 0.44}}, {"hop": 3, "between_forms": ["D", "H"], "atoms_that_move_A": [["Cu", 2.08]], "Cu_at_the_top": {"height_A": 1.32, "neighbours_A": {"Cu": [2.36, 2.45, 2.48, 2.68, 2.73, 2.73, 2.81, 2.86], "Zn": [2.78]}, "next_atom_beyond_those_A": 3.05, "Voronoi_volume_A3": 14.9, "Bader_charge_e": 0.13}, "top_over_its_two_ends_eV": {"r²SCAN": [0.33, 0.2]}, "top_over_the_lowest_form_eV": {"r²SCAN": 0.47}}, {"hop": 4, "between_forms": ["E", "G"], "atoms_that_move_A": [["Zn", 2.35]], "Zn_at_the_top": {"height_A": 0.4, "neighbours_A": {"Cu": [2.37, 2.37, 2.37, 2.37]}, "next_atom_beyond_those_A": 2.68, "Voronoi_volume_A3": 14.6, "Bader_charge_e": 0.29}, "top_over_its_two_ends_eV": {"r²SCAN": [0.45, 0.37]}, "top_over_the_lowest_form_eV": {"r²SCAN": 0.62}}, {"hop": 5, "between_forms": ["one that isn't listed", "one that isn't listed"], "atoms_that_move_A": [["Cu", 2.47]], "Cu_at_the_top": {"height_A": 1.54, "neighbours_A": {"Cu": [2.38, 2.41, 2.43, 2.57, 2.69, 2.77, 2.8, 2.85], "Zn": [2.56]}, "next_atom_beyond_those_A": 3.27, "Voronoi_volume_A3": 14.9, "Bader_charge_e": 0.1}, "top_over_the_lowest_form_eV": {"r²SCAN": 0.65}}, {"hop": 6, "between_forms": ["one that isn't listed", "G"], "atoms_that_move_A": [["Cu", 2.2]], "Cu_at_the_top": {"height_A": 1.12, "neighbours_A": {"Cu": [2.31, 2.4, 2.42, 2.48, 2.71, 2.72, 2.88], "Zn": [2.44]}, "next_atom_beyond_those_A": 3.04, "Voronoi_volume_A3": 14.4, "Bader_charge_e": 0.06}, "top_over_the_lowest_form_eV": {"r²SCAN": 0.7}}, {"hop": 7, "between_forms": ["B", "one that isn't listed"], "atoms_that_move_A": [["Cu", 2.25]], "Cu_at_the_top": {"height_A": 1.08, "neighbours_A": {"Zn": [2.32], "Cu": [2.37, 2.41, 2.42, 2.51, 2.68, 2.75]}, "next_atom_beyond_those_A": 2.96, "Voronoi_volume_A3": 14.4, "Bader_charge_e": 0.05}, "top_over_the_lowest_form_eV": {"r²SCAN": 0.72}}, {"hop": 8, "between_forms": ["I", "F"], "atoms_that_move_A": [["Cu", 2.52]], "Cu_at_the_top": {"height_A": 0.59, "neighbours_A": {"Cu": [2.3, 2.35, 2.42, 2.57, 2.57, 2.65, 2.69], "Zn": [2.51]}, "next_atom_beyond_those_A": 3.22, "Voronoi_volume_A3": 14.6, "Bader_charge_e": 0.05}, "top_over_its_two_ends_eV": {"r²SCAN": [0.42, 0.52]}, "top_over_the_lowest_form_eV": {"r²SCAN": 0.72}}], "lowest_route_along_[1-10]": {"hops_in_a_repeat": 5, "repeat_A": {"[1-10]": 2.53, "[11-1]": 0.0}, "highest_hop": 3, "migration_barrier_eV": {"r²SCAN": 0.47, "PBEsol": 0.48, "RPBE": 0.38}}, "lowest_route_along_[11-1]": {"hops_in_a_repeat": 16, "repeat_A": {"[1-10]": 0.0, "[11-1]": 6.19}, "highest_hop": 8, "migration_barrier_eV": {"r²SCAN": 0.72, "PBEsol": 0.77, "RPBE": 0.61}}}, {"defect": "Zn as an interstitial, or on a site beside an interstitial Cu atom", "searched": {"PET-MAD": {"starts": 195, "forms": 67, "paths": 1388}, "r²SCAN": {"forms": 28, "paths": 8, "further_tops_looked_at": 63}}, "forms": [{"form": "A", "Zn": {"height_A": 0.92, "neighbours_A": {"Cu": [2.48, 2.49, 2.5, 2.52, 2.54, 2.57, 2.57, 2.6, 2.86, 2.92, 3.01, 3.05, 3.06]}, "next_atom_beyond_those_A": 3.45, "Voronoi_volume_A3": 13.3, "from_the_nearest_Cu_site_A": 0.11, "Bader_charge_e": 0.3}, "Cu_atom_farthest_off_a_site": {"height_A": 0.11, "neighbours_A": {"Cu": [2.21, 2.22, 2.31, 2.35, 2.37, 2.47, 2.48, 2.49, 2.69, 2.77]}, "next_atom_beyond_those_A": 3.36, "Voronoi_volume_A3": 10.8, "from_the_nearest_Cu_site_A": 1.35}, "Zn_to_that_A": 3.66, "host_atoms_well_off_their_sites": 2, "over_the_lowest_form_eV": {"r²SCAN": 0.0}}, {"form": "B", "Zn": {"height_A": 2.11, "neighbours_A": {"Cu": [2.48, 2.49, 2.5, 2.53, 2.54, 2.56, 2.56, 2.59, 2.86, 2.93, 3.01, 3.05, 3.06]}, "next_atom_beyond_those_A": 3.45, "Voronoi_volume_A3": 13.3, "from_the_nearest_Cu_site_A": 0.65, "Bader_charge_e": 0.3}, "Cu_atom_farthest_off_a_site": {"height_A": 1.09, "neighbours_A": {"Cu": [2.21, 2.22, 2.3, 2.35, 2.37, 2.46, 2.49, 2.49, 2.71, 2.75]}, "next_atom_beyond_those_A": 3.38, "Voronoi_volume_A3": 10.7, "from_the_nearest_Cu_site_A": 1.68}, "Zn_to_that_A": 3.67, "host_atoms_well_off_their_sites": 3, "over_the_lowest_form_eV": {"r²SCAN": 0.01}}, {"form": "C", "Zn": {"height_A": 0.35, "neighbours_A": {"Cu": [2.47, 2.5, 2.51, 2.52, 2.53, 2.55, 2.58, 2.58, 2.59, 2.59, 2.6]}, "next_atom_beyond_those_A": 3.33, "Voronoi_volume_A3": 12.2, "from_the_nearest_Cu_site_A": 1.27, "Bader_charge_e": 0.26}, "Cu_atom_farthest_off_a_site": {"height_A": 0.43, "neighbours_A": {"Cu": [2.42, 2.45, 2.49, 2.5, 2.5, 2.52, 2.53, 2.57, 2.6, 2.62], "Zn": [2.52]}, "next_atom_beyond_those_A": 3.5, "Voronoi_volume_A3": 11.8, "from_the_nearest_Cu_site_A": 1.31}, "Zn_to_that_A": 2.52, "host_atoms_well_off_their_sites": 5, "over_the_lowest_form_eV": {"r²SCAN": 0.08}}, {"form": "D", "Zn": {"height_A": 1.22, "neighbours_A": {"Cu": [2.4, 2.41, 2.45, 2.46, 2.49, 2.51, 2.54, 2.58, 2.59, 2.7, 2.94]}, "next_atom_beyond_those_A": 3.25, "Voronoi_volume_A3": 12.2, "from_the_nearest_Cu_site_A": 0.15, "Bader_charge_e": 0.25}, "Cu_atom_farthest_off_a_site": {"height_A": 0.09, "neighbours_A": {"Cu": [2.21, 2.22, 2.28, 2.36, 2.42, 2.45, 2.5, 2.73, 2.84], "Zn": [2.4]}, "next_atom_beyond_those_A": 3.25, "Voronoi_volume_A3": 10.7, "from_the_nearest_Cu_site_A": 1.45}, "Zn_to_that_A": 2.4, "host_atoms_well_off_their_sites": 2, "over_the_lowest_form_eV": {"r²SCAN": 0.09}}, {"form": "E", "Zn": {"height_A": 0.03, "neighbours_A": {"Cu": [2.39, 2.4, 2.45, 2.47, 2.48, 2.51, 2.54, 2.58, 2.59, 2.68, 2.95]}, "next_atom_beyond_those_A": 3.27, "Voronoi_volume_A3": 12.2, "from_the_nearest_Cu_site_A": 0.93, "Bader_charge_e": 0.25}, "Cu_atom_farthest_off_a_site": {"height_A": 1.1, "neighbours_A": {"Cu": [2.21, 2.22, 2.29, 2.35, 2.44, 2.47, 2.51, 2.73, 2.78], "Zn": [2.39]}, "next_atom_beyond_those_A": 3.31, "Voronoi_volume_A3": 10.8, "from_the_nearest_Cu_site_A": 1.68}, "Zn_to_that_A": 2.39, "host_atoms_well_off_their_sites": 2, "over_the_lowest_form_eV": {"r²SCAN": 0.1}}, {"form": "F", "Zn": {"height_A": 0.1, "neighbours_A": {"Cu": [2.21, 2.27, 2.28, 2.41, 2.42, 2.43, 2.45, 2.48]}, "next_atom_beyond_those_A": 2.76, "Voronoi_volume_A3": 10.9, "from_the_nearest_Cu_site_A": 1.53, "Bader_charge_e": 0.15}, "host_atoms_well_off_their_sites": 2, "over_the_lowest_form_eV": {"r²SCAN": 0.15}}, {"form": "G", "Zn": {"height_A": 1.09, "neighbours_A": {"Cu": [2.22, 2.24, 2.32, 2.37, 2.4, 2.47, 2.49, 2.5, 2.76, 2.76]}, "next_atom_beyond_those_A": 3.31, "Voronoi_volume_A3": 11.0, "from_the_nearest_Cu_site_A": 1.69, "Bader_charge_e": 0.15}, "host_atoms_well_off_their_sites": 3, "over_the_lowest_form_eV": {"r²SCAN": 0.16}}], "lowest_form_over_the_lowest_state_of_Zn_here_eV": {"r²SCAN": 1.22, "PBEsol": 1.3, "RPBE": 1.06}, "main_hops": [{"hop": 1, "between_forms": ["one that isn't listed", "one that isn't listed"], "atoms_that_move_A": [["Cu", 1.71], ["Cu", 1.63]], "Cu_at_the_top": {"height_A": 0.49, "neighbours_A": {"Cu": [2.25, 2.26, 2.27, 2.41, 2.42, 2.43, 2.45, 2.69]}, "next_atom_beyond_those_A": 2.91, "Voronoi_volume_A3": 11.6, "Bader_charge_e": -0.03}, "top_over_the_lowest_form_eV": {"r²SCAN": 0.39}}, {"hop": 2, "between_forms": ["one that isn't listed", "one that isn't listed"], "atoms_that_move_A": [["Cu", 2.01]], "Cu_at_the_top": {"height_A": 0.98, "neighbours_A": {"Cu": [2.17, 2.24, 2.33, 2.33], "Zn": [2.36]}, "next_atom_beyond_those_A": 2.62, "Voronoi_volume_A3": 11.6, "Bader_charge_e": -0.04}, "top_over_the_lowest_form_eV": {"r²SCAN": 0.46}}, {"hop": 3, "between_forms": ["G", "D"], "atoms_that_move_A": [["Cu", 1.63], ["Zn", 1.59]], "Zn_at_the_top": {"height_A": 1.21, "neighbours_A": {"Cu": [2.21, 2.29, 2.31, 2.44, 2.46, 2.5, 2.54, 2.55]}, "next_atom_beyond_those_A": 2.86, "Voronoi_volume_A3": 11.8, "Bader_charge_e": 0.22}, "top_over_its_two_ends_eV": {"r²SCAN": [0.31, 0.39]}, "top_over_the_lowest_form_eV": {"r²SCAN": 0.47}}, {"hop": 4, "between_forms": ["F", "E"], "atoms_that_move_A": [["Zn", 1.73], ["Cu", 1.69]], "Zn_at_the_top": {"height_A": 0.02, "neighbours_A": {"Cu": [2.21, 2.29, 2.31, 2.44, 2.46, 2.5, 2.53, 2.54]}, "next_atom_beyond_those_A": 2.87, "Voronoi_volume_A3": 11.8, "Bader_charge_e": 0.21}, "top_over_its_two_ends_eV": {"r²SCAN": [0.33, 0.38]}, "top_over_the_lowest_form_eV": {"r²SCAN": 0.48}}, {"hop": 5, "between_forms": ["one that isn't listed", "F"], "atoms_that_move_A": [["Cu", 2.12], ["Zn", 1.94]], "Zn_at_the_top": {"height_A": 0.48, "neighbours_A": {"Cu": [2.26, 2.27, 2.29, 2.43, 2.44, 2.45, 2.46, 2.69]}, "next_atom_beyond_those_A": 2.9, "Voronoi_volume_A3": 11.8, "Bader_charge_e": 0.22}, "top_over_the_lowest_form_eV": {"r²SCAN": 0.48}}, {"hop": 6, "between_forms": ["G", "one that isn't listed"], "atoms_that_move_A": [["Cu", 2.22], ["Zn", 2.16], ["Cu", 0.81]], "Zn_at_the_top": {"height_A": 0.7, "neighbours_A": {"Cu": [2.26, 2.28, 2.29, 2.43, 2.44, 2.46, 2.46]}, "next_atom_beyond_those_A": 2.72, "Voronoi_volume_A3": 11.9, "Bader_charge_e": 0.22}, "top_over_the_lowest_form_eV": {"r²SCAN": 0.49}}], "lowest_route_along_[1-10]": {"hops_in_a_repeat": 10, "repeat_A": {"[1-10]": 2.53, "[11-1]": 0.0}, "highest_hop": 3, "migration_barrier_eV": {"r²SCAN": 0.47, "PBEsol": 0.5, "RPBE": 0.42}}, "lowest_route_along_[11-1]": {"hops_in_a_repeat": 8, "repeat_A": {"[1-10]": 5.06, "[11-1]": 6.19}, "highest_hop": 6, "migration_barrier_eV": {"r²SCAN": 0.49, "PBEsol": 0.51, "RPBE": 0.43}}}], "result": {"in the perfect crystal": {"carried_in_r²SCAN_by": "Zn in place of Cu, with one Cu vacancy", "activation_energy_eV": {"r²SCAN": 1.91, "PBEsol": 2.01, "RPBE": 1.64}}, "along [1-10]": {"carried_in_r²SCAN_by": "Zn in place of Cu, with one Cu vacancy", "activation_energy_eV": {"r²SCAN": 1.23, "PBEsol": 1.3, "RPBE": 1.03}}, "along [11-1]": {"carried_in_r²SCAN_by": "Zn in place of Cu, with one Cu vacancy", "activation_energy_eV": {"r²SCAN": 1.48, "PBEsol": 1.6, "RPBE": 1.26}}, "segregation_energy_eV_negative_if_bound": {"r²SCAN": -0.06, "PBEsol": -0.07, "RPBE": -0.06}, "easiest_top_over_the_lowest_state_in_the_perfect_crystal_eV": {"r²SCAN": 1.17, "PBEsol": 1.23, "RPBE": 0.98}, "easiest_direction_less_the_perfect_crystal_eV": {"r²SCAN": -0.68, "PBEsol": -0.71, "RPBE": -0.61}, "agreement": "The methods agree on the sign. In r²SCAN, PBEsol and RPBE the activation energy is lower along the boundary. They span 0.10 eV, or 14% of the largest.", "with_the_segregation_energy_counted": {"about": "That difference plus the segregation energy is the change in the activation energy of the flux of Zn, while it's dilute and in equilibrium with the perfect crystal. A strongly bound one soon fills its sites, and then gains less.", "easiest_direction_less_the_perfect_crystal_eV": {"r²SCAN": -0.74, "PBEsol": -0.78, "RPBE": -0.66}, "agreement": "The methods agree on the sign. In r²SCAN, PBEsol and RPBE that flux has a lower activation energy along the boundary. They span 0.12 eV, or 15% of the largest."}, "log10_rates": {"about": "The common logarithm of (kT/h) exp(−E/kT), per second, with that activation energy as E. The prefactor is assumed, and entropies and correlation are left out, so it may be off by a few powers of ten.", "at_100_C": {"easiest direction": {"r²SCAN": -3.7, "PBEsol": -4.7, "RPBE": -1.0, "spread": 3.7}, "perfect crystal": {"r²SCAN": -12.9, "PBEsol": -14.3, "RPBE": -9.3, "spread": 5.0}}, "at_400_C": {"easiest direction": {"r²SCAN": 3.9, "PBEsol": 3.4, "RPBE": 5.4, "spread": 2.0}, "perfect crystal": {"r²SCAN": -1.2, "PBEsol": -1.9, "RPBE": 0.9, "spread": 2.8}}}}, "structures": {"of": "Zn in place of Cu, with one Cu vacancy, at the boundary, relaxed in r²SCAN", "cell_A": [[5.0567, 6.1932, 0.0], [-5.0567, 6.1932, 0.0], [0.0, 0.0, 42.5377]], "boundary_at_z_A": 21.27, "symbols": "Cu Cu Cu Cu Cu Cu Cu Cu Cu Cu Cu Cu Cu Cu Cu Cu Cu Cu Cu Cu Cu Cu Cu Cu Cu Cu Cu Cu Cu Cu Cu Cu Cu Cu Cu Cu Cu Cu Cu Cu Cu Cu Cu Cu Cu Cu Cu Cu Cu Cu Cu Cu Cu Cu Cu Cu Cu Cu Cu Cu Cu Cu Cu Cu Cu Cu Cu Cu Cu Cu Cu Cu Cu Cu Cu Cu Cu Cu Cu Cu Cu Cu Cu Cu Cu Cu Cu Cu Cu Cu Cu Cu Cu Cu Cu Cu Cu Cu Cu Cu Cu Cu Cu Cu Cu Cu Cu Cu Cu Cu Cu Cu Cu Cu Cu Cu Cu Cu Cu Cu Cu Cu Cu Cu Cu Cu Cu Cu Cu Cu Cu Cu Cu Cu Cu Cu Cu Cu Cu Cu Cu Cu Cu Cu Cu Cu Cu Cu Cu Cu Cu Cu Cu Cu Cu Cu Cu Cu Cu Cu Cu Cu Cu Cu Cu Cu Cu Cu Cu Cu Cu Cu Cu Cu Cu Cu Cu Cu Cu Cu Cu Cu Cu Cu Cu Cu Cu Cu Cu Cu Cu Cu Cu Cu Cu Cu Cu Cu Cu Cu Cu Cu Cu Cu Cu Cu Cu Cu Cu Cu Cu Cu Cu Cu Cu Cu Cu Cu Cu Cu Cu Cu Cu Cu Cu Cu Cu Cu Cu Cu Zn", "lowest_form_A": [[-1.26, 10.34, 0.87], [-2.53, 6.25, 0.92], [-2.53, 9.82, 40.98], [-1.26, 11.95, 41.42], [-1.26, 8.12, 42.4], [1.26, 4.15, 0.87], [0.0, 0.06, 0.92], [0.0, 3.63, 40.98], [1.26, 5.76, 41.42], [1.26, 1.93, 42.4], [1.26, 10.34, 0.87], [0.0, 6.25, 0.92], [0.0, 9.82, 40.98], [1.26, 11.95, 41.42], [1.26, 8.12, 42.4], [3.79, 10.34, 0.87], [2.53, 6.25, 0.92], [2.53, 9.82, 40.98], [3.79, 11.95, 41.42], [3.79, 8.12, 42.4], [-2.53, 8.52, 2.03], [-1.26, 6.57, 2.96], [-2.52, 10.68, 3.25], [-1.26, 8.71, 4.22], [-2.52, 6.65, 5.04], [-1.26, 10.78, 5.58], [-2.52, 8.74, 6.41], [-1.26, 6.67, 7.17], [-2.52, 10.8, 7.82], [-1.26, 8.75, 8.6], [-2.52, 6.68, 9.34], [-1.26, 10.81, 10.04], [-2.52, 8.75, 10.79], [-1.26, 6.68, 11.52], [-2.52, 10.81, 12.24], [-1.26, 8.75, 12.99], [-2.53, 6.69, 13.71], [-1.26, 10.82, 14.42], [-2.53, 8.76, 15.2], [-1.26, 6.7, 15.9], [-2.52, 10.82, 16.6], [-1.26, 8.76, 17.43], [-2.53, 6.71, 18.07], [-1.26, 10.83, 18.77], [-2.53, 8.81, 19.74], [-1.28, 6.66, 20.19], [-1.24, 10.53, 21.16], [-1.27, 8.28, 22.11], [-2.53, 12.38, 22.22], [-2.53, 10.07, 23.3], [-1.29, 11.99, 24.24], [-1.27, 9.85, 25.47], [-2.53, 11.9, 26.3], [-1.28, 7.77, 26.82], [-2.54, 9.82, 27.67], [-1.25, 11.9, 28.4], [-2.54, 7.77, 29.08], [-1.26, 9.83, 29.84], [-2.53, 11.9, 30.58], [-1.26, 7.77, 31.28], [-2.53, 9.84, 32.03], [-1.26, 11.9, 32.76], [-2.53, 7.78, 33.48], [-1.26, 9.84, 34.23], [-2.53, 11.91, 34.95], [-1.26, 7.78, 35.66], [-2.53, 9.85, 36.44], [-1.26, 11.91, 37.13], [-2.53, 7.79, 37.84], [-1.26, 9.85, 38.67], [-2.53, 11.91, 39.3], [-1.26, 7.8, 40.01], [0.0, 2.33, 2.03], [1.27, 0.38, 2.96], [0.0, 4.48, 3.25], [1.27, 2.52, 4.22], [0.0, 0.46, 5.04], [1.27, 4.59, 5.58], [0.0, 2.55, 6.41], [1.27, 0.48, 7.17], [0.0, 4.61, 7.82], [1.27, 2.55, 8.6], [0.0, 0.48, 9.34], [1.27, 4.62, 10.04], [0.0, 2.56, 10.79], [1.27, 0.49, 11.52], [0.0, 4.62, 12.24], [1.27, 2.56, 12.99], [0.0, 0.5, 13.71], [1.27, 4.62, 14.42], [0.0, 2.56, 15.2], [1.27, 0.5, 15.9], [0.0, 4.63, 16.6], [1.27, 2.57, 17.43], [0.01, 0.52, 18.07], [1.26, 4.64, 18.76], [0.0, 2.62, 19.73], [1.27, 0.46, 20.2], [1.27, 4.34, 21.14], [1.26, 2.1, 22.09], [-0.0, 6.18, 22.22], [0.0, 3.87, 23.3], [1.26, 5.81, 24.24], [-0.01, 1.64, 24.48], [1.25, 3.64, 25.48], [-0.01, 5.71, 26.31], [1.25, 1.59, 26.84], [-0.01, 3.62, 27.67], [1.26, 5.71, 28.42], [-0.0, 1.58, 29.08], [1.26, 3.64, 29.85], [-0.01, 5.71, 30.58], [1.26, 1.58, 31.29], [-0.0, 3.64, 32.03], [1.26, 5.71, 32.76], [-0.0, 1.58, 33.48], [1.26, 3.65, 34.23], [-0.0, 5.72, 34.95], [1.26, 1.59, 35.67], [-0.0, 3.66, 36.44], [1.26, 5.72, 37.13], [0.0, 1.6, 37.84], [1.26, 3.66, 38.67], [0.0, 5.71, 39.3], [1.26, 1.6, 40.01], [0.0, 8.52, 2.03], [1.27, 6.57, 2.96], [0.0, 10.68, 3.25], [1.27, 8.71, 4.22], [0.0, 6.65, 5.04], [1.27, 10.78, 5.58], [0.0, 8.74, 6.41], [1.27, 6.67, 7.17], [0.0, 10.8, 7.82], [1.27, 8.75, 8.6], [0.0, 6.68, 9.34], [1.27, 10.81, 10.04], [0.0, 8.75, 10.79], [1.27, 6.68, 11.52], [0.0, 10.81, 12.24], [1.27, 8.75, 12.99], [0.0, 6.69, 13.71], [1.27, 10.82, 14.42], [0.0, 8.76, 15.2], [1.27, 6.7, 15.9], [0.0, 10.82, 16.6], [1.27, 8.76, 17.43], [-0.0, 6.71, 18.07], [1.27, 10.82, 18.77], [-0.0, 8.8, 19.74], [1.27, 6.68, 20.18], [1.27, 10.52, 21.16], [1.26, 8.29, 22.14], [0.04, 12.38, 22.31], [0.02, 10.12, 23.32], [-0.01, 7.91, 24.48], [1.26, 9.88, 25.45], [0.03, 11.92, 26.21], [1.26, 7.78, 26.8], [-0.0, 9.83, 27.63], [1.26, 11.9, 28.39], [-0.01, 7.77, 29.05], [1.26, 9.83, 29.83], [0.0, 11.9, 30.58], [1.26, 7.77, 31.27], [0.0, 9.84, 32.03], [1.26, 11.9, 32.76], [0.0, 7.78, 33.47], [1.26, 9.84, 34.23], [-0.0, 11.91, 34.95], [1.26, 7.78, 35.66], [0.0, 9.85, 36.44], [1.26, 11.91, 37.14], [0.0, 7.79, 37.84], [1.26, 9.85, 38.67], [0.0, 11.91, 39.3], [1.26, 7.8, 40.01], [2.53, 8.52, 2.03], [3.8, 6.57, 2.96], [2.53, 10.68, 3.25], [3.8, 8.71, 4.22], [2.53, 6.65, 5.04], [3.8, 10.78, 5.58], [2.53, 8.74, 6.41], [3.8, 6.67, 7.17], [2.53, 10.8, 7.82], [3.8, 8.75, 8.6], [2.53, 6.68, 9.34], [3.8, 10.81, 10.04], [2.53, 8.75, 10.79], [3.8, 6.68, 11.52], [2.53, 10.81, 12.24], [3.8, 8.75, 12.99], [2.53, 6.69, 13.71], [3.79, 10.82, 14.42], [2.53, 8.76, 15.2], [3.8, 6.7, 15.9], [2.53, 10.82, 16.6], [3.8, 8.76, 17.43], [2.54, 6.71, 18.07], [3.79, 10.82, 18.77], [2.53, 8.8, 19.74], [3.81, 6.67, 20.2], [3.78, 10.52, 21.17], [3.79, 8.27, 22.14], [2.5, 12.37, 22.3], [2.51, 10.11, 23.32], [3.82, 11.98, 24.24], [2.52, 7.91, 24.48], [3.78, 9.84, 25.48], [2.49, 11.91, 26.22], [3.8, 7.77, 26.81], [2.52, 9.83, 27.64], [3.77, 11.9, 28.4], [2.53, 7.77, 29.05], [3.78, 9.83, 29.84], [2.52, 11.9, 30.58], [3.79, 7.77, 31.28], [2.52, 9.84, 32.03], [3.79, 11.9, 32.76], [2.52, 7.78, 33.48], [3.79, 9.84, 34.23], [2.53, 11.91, 34.95], [3.79, 7.78, 35.66], [2.53, 9.85, 36.44], [3.79, 11.91, 37.13], [2.53, 7.79, 37.84], [3.79, 9.85, 38.67], [2.53, 11.91, 39.3], [3.79, 7.8, 40.01], [-2.59, 7.8, 24.46]], "top_of_the_easiest_route_A": [[-1.26, 10.34, 0.87], [-2.53, 6.25, 0.92], [-2.53, 9.82, 40.98], [-1.26, 11.95, 41.42], [-1.26, 8.12, 42.4], [1.26, 4.15, 0.87], [0.0, 0.06, 0.92], [0.0, 3.63, 40.98], [1.26, 5.76, 41.42], [1.26, 1.93, 42.4], [1.26, 10.34, 0.87], [0.0, 6.25, 0.92], [0.0, 9.82, 40.98], [1.26, 11.95, 41.42], [1.26, 8.12, 42.4], [3.79, 10.34, 0.87], [2.53, 6.25, 0.92], [2.53, 9.82, 40.98], [3.79, 11.95, 41.42], [3.79, 8.12, 42.4], [-2.53, 8.52, 2.03], [-1.26, 6.56, 2.96], [-2.52, 10.67, 3.26], [-1.26, 8.69, 4.22], [-2.52, 6.63, 5.03], [-1.26, 10.76, 5.58], [-2.53, 8.71, 6.41], [-1.26, 6.64, 7.17], [-2.53, 10.77, 7.82], [-1.26, 8.71, 8.6], [-2.53, 6.64, 9.33], [-1.26, 10.77, 10.03], [-2.53, 8.7, 10.79], [-1.27, 6.64, 11.51], [-2.53, 10.76, 12.23], [-1.27, 8.7, 12.98], [-2.53, 6.63, 13.71], [-1.27, 10.75, 14.41], [-2.54, 8.69, 15.2], [-1.26, 6.62, 15.88], [-2.56, 10.76, 16.6], [-1.28, 8.68, 17.38], [-2.52, 6.62, 18.03], [-1.38, 10.74, 18.74], [-2.54, 8.63, 19.69], [-1.24, 6.58, 20.14], [-1.25, 8.1, 22.28], [-2.57, 12.17, 22.09], [-2.56, 10.01, 23.31], [-1.29, 12.03, 24.16], [-2.54, 7.89, 24.57], [-1.28, 9.91, 25.5], [-2.54, 11.98, 26.27], [-1.27, 7.85, 26.88], [-2.54, 9.9, 27.67], [-1.27, 11.97, 28.42], [-2.53, 7.84, 29.09], [-1.27, 9.89, 29.86], [-2.53, 11.96, 30.59], [-1.27, 7.82, 31.3], [-2.53, 9.88, 32.05], [-1.26, 11.94, 32.78], [-2.53, 7.82, 33.49], [-1.26, 9.88, 34.24], [-2.53, 11.94, 34.96], [-1.26, 7.81, 35.68], [-2.53, 9.87, 36.45], [-1.26, 11.93, 37.14], [-2.53, 7.8, 37.85], [-1.26, 9.86, 38.68], [-2.53, 11.92, 39.3], [-1.26, 7.8, 40.01], [0.0, 2.32, 2.03], [1.27, 0.37, 2.96], [0.0, 4.47, 3.26], [1.27, 2.5, 4.22], [0.0, 0.43, 5.03], [1.27, 4.56, 5.58], [0.0, 2.52, 6.41], [1.27, 0.44, 7.16], [-0.0, 4.57, 7.82], [1.26, 2.52, 8.6], [0.0, 0.44, 9.33], [1.26, 4.57, 10.03], [0.0, 2.51, 10.79], [1.26, 0.44, 11.52], [-0.0, 4.57, 12.23], [1.26, 2.5, 12.99], [-0.0, 0.44, 13.71], [1.26, 4.56, 14.41], [0.0, 2.5, 15.21], [1.26, 0.44, 15.9], [0.02, 4.56, 16.6], [1.25, 2.57, 17.5], [-0.02, 0.43, 18.03], [1.23, 4.54, 19.95], [-0.02, 2.44, 19.71], [1.26, 0.35, 20.13], [1.26, 2.07, 22.0], [0.04, 5.96, 22.07], [0.01, 3.82, 23.28], [1.26, 5.84, 24.17], [0.0, 1.71, 24.54], [1.25, 3.72, 25.48], [-0.0, 5.79, 26.27], [1.26, 1.66, 26.85], [-0.0, 3.7, 27.67], [1.26, 5.77, 28.42], [0.0, 1.64, 29.09], [1.26, 3.7, 29.86], [-0.0, 5.76, 30.6], [1.26, 1.63, 31.3], [-0.0, 3.69, 32.05], [1.26, 5.75, 32.78], [0.0, 1.62, 33.49], [1.26, 3.68, 34.24], [0.0, 5.75, 34.96], [1.26, 1.62, 35.68], [0.0, 3.68, 36.45], [1.27, 5.74, 37.14], [0.0, 1.61, 37.85], [1.27, 3.67, 38.68], [0.0, 5.72, 39.3], [1.27, 1.61, 40.01], [0.0, 8.52, 2.03], [1.27, 6.56, 2.96], [0.0, 10.67, 3.26], [1.27, 8.69, 4.22], [0.0, 6.63, 5.03], [1.27, 10.76, 5.58], [0.0, 8.71, 6.41], [1.26, 6.64, 7.17], [0.0, 10.77, 7.82], [1.26, 8.71, 8.6], [-0.0, 6.64, 9.33], [1.26, 10.77, 10.04], [-0.0, 8.7, 10.79], [1.26, 6.64, 11.51], [-0.0, 10.76, 12.23], [1.26, 8.7, 12.98], [-0.0, 6.63, 13.69], [1.26, 10.76, 14.43], [-0.01, 8.69, 15.17], [1.26, 6.63, 15.87], [-0.02, 10.74, 16.6], [1.26, 8.68, 17.39], [0.02, 6.61, 18.05], [1.26, 10.75, 18.73], [-0.04, 8.79, 19.6], [1.26, 6.89, 20.19], [1.27, 10.31, 21.15], [1.25, 8.11, 22.39], [0.0, 12.26, 22.13], [-0.02, 10.03, 23.31], [1.26, 12.0, 24.18], [-0.01, 7.91, 24.64], [1.26, 9.91, 25.5], [-0.01, 11.98, 26.26], [1.26, 7.85, 26.89], [-0.0, 9.9, 27.68], [1.26, 11.97, 28.41], [-0.0, 7.84, 29.1], [1.26, 9.89, 29.86], [0.0, 11.96, 30.59], [1.26, 7.82, 31.3], [-0.0, 9.88, 32.05], [1.26, 11.94, 32.78], [0.0, 7.82, 33.49], [1.26, 9.88, 34.24], [0.0, 11.94, 34.96], [1.27, 7.81, 35.67], [0.0, 9.87, 36.45], [1.27, 11.93, 37.14], [0.0, 7.8, 37.85], [1.27, 9.86, 38.68], [0.0, 11.92, 39.3], [1.27, 7.8, 40.01], [2.53, 8.52, 2.03], [3.79, 6.56, 2.96], [2.53, 10.67, 3.26], [3.8, 8.69, 4.22], [2.53, 6.63, 5.03], [3.8, 10.76, 5.58], [2.53, 8.71, 6.41], [3.79, 6.64, 7.17], [2.53, 10.77, 7.82], [3.79, 8.71, 8.6], [2.53, 6.64, 9.33], [3.79, 10.76, 10.03], [2.53, 8.7, 10.79], [3.79, 6.64, 11.52], [2.52, 10.76, 12.23], [3.8, 8.7, 12.98], [2.52, 6.63, 13.69], [3.79, 10.75, 14.41], [2.52, 8.69, 15.18], [3.78, 6.62, 15.88], [2.54, 10.75, 16.6], [3.8, 8.68, 17.39], [2.49, 6.61, 18.05], [3.89, 10.74, 18.74], [2.57, 8.8, 19.62], [3.76, 6.58, 20.14], [3.85, 10.34, 21.12], [3.77, 8.13, 22.2], [2.51, 12.24, 22.13], [2.54, 10.03, 23.3], [3.81, 12.03, 24.15], [2.53, 7.91, 24.62], [3.8, 9.92, 25.48], [2.53, 11.98, 26.26], [3.8, 7.85, 26.87], [2.53, 9.9, 27.67], [3.79, 11.97, 28.42], [2.53, 7.84, 29.1], [3.79, 9.89, 29.86], [2.53, 11.96, 30.59], [3.79, 7.82, 31.3], [2.53, 9.88, 32.05], [3.79, 11.94, 32.78], [2.53, 7.82, 33.49], [3.79, 9.88, 34.24], [2.53, 11.94, 34.96], [3.79, 7.81, 35.67], [2.53, 9.87, 36.45], [3.79, 11.93, 37.14], [2.53, 7.8, 37.85], [3.79, 9.86, 38.68], [2.53, 11.92, 39.3], [3.8, 7.8, 40.01], [-1.34, 10.3, 21.13]]}, "notes_on_the_results": {"doubts": ["For Zn as an interstitial, or on a site beside an interstitial Cu atom, at the boundary: at its highest point along [11-1] the two sides have sheared by 0.4 Å, which one defect couldn't do to a wide boundary, so that barrier may depend on the cell's width."]}, "run_times": ["search for forms and paths on the learned potential PET-MAD, 28 runs (107 to 233 atoms): 2 to 2,328 s each on 8 vCPUs (AMD EPYC, Intel Xeon).", "search for forms and paths on the learned potential PET-MAD, 2 runs (231 to 233 atoms): 3,518 to 18,406 s each on 16 vCPUs (AMD EPYC).", "force constants on the learned potential PET-MAD, from which DFT's optimiser starts, 43 runs (231 to 233 atoms): 85 to 577 s each on 8 vCPUs (AMD EPYC, Intel Xeon).", "r²SCAN relaxations of forms, paths and saddles in the DFT code, 53 runs (231 to 233 atoms): 14 to 131 s each on one H100.", "r²SCAN single point, with a search for lower electronic states, in the DFT code, 33 runs (231 to 233 atoms): 101 to 139 s each on one H100.", "PBEsol stresses of the perfect crystal, for its lattice, in the DFT code (1 atoms): 4 s on 16 vCPUs (AMD EPYC).", "PBEsol single point, with a search for lower electronic states, in the DFT code, 14 runs (231 to 233 atoms): 41 to 55 s each on one H100.", "RPBE stresses of the perfect crystal, for its lattice, in the DFT code (1 atoms): 5 s on 16 vCPUs (AMD EPYC).", "RPBE single point, with a search for lower electronic states, in the DFT code, 14 runs (231 to 233 atoms): 45 to 53 s each on one H100.", "r²SCAN single point, with a search for lower electronic states, in the DFT code, 7 runs (107 to 232 atoms): 29 to 110 s each on one H200.", "PBEsol single point, with a search for lower electronic states, in the DFT code (232 atoms): 45 s on one H200.", "RPBE single point, with a search for lower electronic states, in the DFT code (232 atoms): 41 s on one H200.", "r²SCAN relaxations of forms, paths and saddles in the DFT code, 11 runs (107 to 108 atoms): 127 to 453 s each on 8 vCPUs (AMD EPYC, Intel Xeon).", "PBEsol single point, with a search for lower electronic states, in the DFT code, 5 runs (107 to 108 atoms): 311 to 593 s each on 8 vCPUs (AMD EPYC, Intel Xeon).", "RPBE single point, with a search for lower electronic states, in the DFT code, 5 runs (107 to 108 atoms): 339 to 633 s each on 8 vCPUs (AMD EPYC, Intel Xeon).", "r²SCAN single point, with a search for lower electronic states, in the DFT code (108 atoms): 371 s on 16 vCPUs (AMD EPYC)."]}